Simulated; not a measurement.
{"formula": "AgAlTeS", "space_group": "I2_12_12_1", "property": "infrared spectrum", "method": {"name": "r²SCAN+rVV10, from the harmonic vibrations at Γ and the Born charges, with the response to a field in r²SCAN", "program": "dft", "known_error": "In our tests of r²SCAN on 200 measured infrared and Raman lines of 41 crystals, half of the frequencies were within 1.6% and nine in ten within 7%, soft ones worst, but no intensity was compared with a measurement."}, "notes": ["By symmetry, the optical modes are 4A, seen in Raman spectra alone; and 5B1 + 6B2 + 6B3, seen in both Raman and infrared spectra.", "Only a few kinds of bond are examined in naming a mode's motion, so it may also stretch others.", "The lines are at their harmonic, transverse frequencies, and a negative one is imaginary. Stability away from Γ wasn't calculated. Intensities are areas, averaged over directions and for a mole of the formula as it's written. A relative one has the largest as 100, and is null where symmetry forbids the line. Brackets give the direction of the field that is absorbed. Only the main shares of the kinetic energy are given.", "The values leave out spin–orbit coupling.", "The remaining notes are on the crystal's structure and ground state.", "r²SCAN+rVV10 puts Cu's and Ag's filled d levels too high, so such a compound's gap is typically 0.6 to 1.1 eV too narrow, and can close."], "caution": "Some of these results are doubtful; see the notes after them.", "values": {"infrared_active_lines": 17, "strongest_line_cm-1": 422, "its_intensity_km_per_mol": 339, "total_intensity_km_per_mol": 1294, "highest_polar_longitudinal_frequency_cm-1": 455, "lines": [{"frequency_cm-1": -12, "symmetry": "B2 (∥ b)", "relative_intensity": 0, "raman_active": true, "kinetic_energy": "Ag 74%, Te 18%"}, {"frequency_cm-1": 36, "symmetry": "B3 (∥ a)", "relative_intensity": 0, "raman_active": true, "kinetic_energy": "Ag 74%, Te 16%"}, {"frequency_cm-1": 54, "symmetry": "A", "relative_intensity": null, "raman_active": true, "kinetic_energy": "Ag 83%"}, {"frequency_cm-1": 60, "symmetry": "B1 (∥ c)", "relative_intensity": 0, "raman_active": true, "kinetic_energy": "Ag 42%, Te 36%"}, {"frequency_cm-1": 81, "symmetry": "B2 (∥ b)", "relative_intensity": 0, "raman_active": true, "kinetic_energy": "Te 53%, Ag 38%"}, {"frequency_cm-1": 94, "symmetry": "B3 (∥ a)", "relative_intensity": 5, "raman_active": true, "kinetic_energy": "Ag 65%"}, {"frequency_cm-1": 135, "symmetry": "B2 (∥ b)", "relative_intensity": 2, "raman_active": true, "kinetic_energy": "Te 62%, Ag 37%"}, {"frequency_cm-1": 135, "symmetry": "A", "relative_intensity": null, "raman_active": true, "kinetic_energy": "Te 82%, Ag 16%"}, {"frequency_cm-1": 136, "symmetry": "B1 (∥ c)", "relative_intensity": 4, "raman_active": true, "kinetic_energy": "Te 78%, Ag 20%"}, {"frequency_cm-1": 145, "symmetry": "B3 (∥ a)", "relative_intensity": 0, "raman_active": true, "kinetic_energy": "Al 34%, S 30%, Te 24%"}, {"frequency_cm-1": 178, "symmetry": "B2 (∥ b)", "relative_intensity": 6, "raman_active": true, "kinetic_energy": "S 52%, Al 24%"}, {"frequency_cm-1": 192, "symmetry": "B3 (∥ a)", "relative_intensity": 8, "raman_active": true, "kinetic_energy": "S 85%"}, {"frequency_cm-1": 200, "symmetry": "B1 (∥ c)", "relative_intensity": 8, "raman_active": true, "kinetic_energy": "S 88%"}, {"frequency_cm-1": 238, "symmetry": "B1 (∥ c)", "relative_intensity": 18, "raman_active": true, "kinetic_energy": "Al 37%, S 33%, Te 30%"}, {"frequency_cm-1": 255, "symmetry": "A", "relative_intensity": null, "raman_active": true, "kinetic_energy": "S 76%, Al 21%"}, {"frequency_cm-1": 320, "symmetry": "B2 (∥ b)", "relative_intensity": 49, "raman_active": true, "kinetic_energy": "Al 85%, Te 15%"}, {"frequency_cm-1": 337, "symmetry": "B3 (∥ a)", "relative_intensity": 22, "raman_active": true, "kinetic_energy": "Al 92%"}, {"frequency_cm-1": 368, "symmetry": "A", "relative_intensity": null, "raman_active": true, "kinetic_energy": "Al 75%, S 23%", "motion": "stretches Al–S"}, {"frequency_cm-1": 394, "symmetry": "B1 (∥ c)", "relative_intensity": 94, "raman_active": true, "kinetic_energy": "S 61%, Al 38%", "motion": "stretches Al–S"}, {"frequency_cm-1": 414, "symmetry": "B2 (∥ b)", "relative_intensity": 64, "raman_active": true, "kinetic_energy": "Al 70%, S 30%", "motion": "stretches Al–S"}, {"frequency_cm-1": 422, "symmetry": "B3 (∥ a)", "relative_intensity": 100, "raman_active": true, "kinetic_energy": "Al 50%, S 50%", "motion": "stretches Al–S"}]}, "structure": {"cell": {"a": 5.844, "b": 6.264, "c": 11.018}, "sites": [["Ag", "4c", 0, 0.25, 0.0933], ["Al", "4c", 0, 0.25, 0.6125], ["Te", "4a", 0.2596, 0, 0.25], ["S", "4b", 0.25, 0.5547, 0]], "relaxed_in": "r²SCAN+rVV10", "starting_structure": "a calculated one from the Open Quantum Materials Database"}, "ground_state": {"method": "r²SCAN+rVV10", "program": "dft", "energy_above_hull_meV_per_atom": 66, "magnetic_order": "none"}, "notes_on_the_results": {"notes": ["The second strongest line, at 394 cm⁻¹, is 94% as strong as the strongest, so a small error could make them change places.", "The Born charges, as means over directions and each element's atoms, are 1.11 for Ag, 2.59 for Al, −1.52 for Te and −2.18 for S. A line's dipole needn't follow from the mean Born charges, since their principal values run from −2.13 to −1.19 for Te and from −3.00 to −1.43 for S.", "The lowest vibration at Γ, at 12i cm⁻¹, is too near zero to tell whether the crystal would distort."]}, "run_times": {"this_property": ["r²SCAN+rVV10 finite-difference Γ-point phonons with their ground state (8 atoms, 75 k-points): 42 s on 16 vCPUs (AMD EPYC).", "r²SCAN DFPT permittivity and Born charges with their ground state (8 atoms, 75 k-points, further k-points of its own for the field's response): 28 s on 16 vCPUs (AMD EPYC).", "Together these used 19 vCPU-minutes."]}}